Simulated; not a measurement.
{"formula": "MnPdTe", "space_group": "F-43m", "property": "band gap", "method": {"name": "HSE06, without phonons or spin–orbit coupling", "program": "dft", "known_error": "In our tests HSE06 left no gap in two magnets that are measured to have one of about 1 eV or more."}, "notes": ["The calculation keeps the crystal's symmetry, so it could miss a gap that needs orbitals or charges to order, or atoms to pair.", "The remaining notes are on the crystal's structure and ground state.", "r²SCAN can give a metal moments that are too large, or that the real one lacks, and can choose the wrong order.", "r²SCAN's large moments on Mn made several metals' volumes over 5% too large in our tests."], "caution": "The crystal's structure or ground state is in some doubt; see the notes after the results.", "structure": {"cell": {"a": 6.317}, "sites": [["Mn", "4a", 0, 0, 0], ["Pd", "4c", 0.25, 0.25, 0.25], ["Te", "4b", 0.5, 0.5, 0.5]], "relaxed_in": "r²SCAN", "starting_structure": "a calculated one from the Materials Project"}, "values": {"band_gap_eV": 0.0}, "ground_state": {"method": "r²SCAN", "program": "dft", "energy_above_hull_meV_per_atom": 58, "band_gap_eV": 0.0, "band_gap_with_spin_orbit_eV": 0.0, "magnetic_order": "antiferromagnetic"}, "notes_on_the_results": {"notes": ["The bands touch, cross or nearly do, so any gap is under 0.05 eV.", "The band edges aren't followed once the gap has closed, so how far the bands overlap or have crossed is unknown.", "The remaining notes are on the crystal's structure and ground state.", "Learned potentials relaxed some other structures of this formula and put them higher, and DFT didn't calculate them, so one may still be lower.", "The ground state's bands, in r²SCAN, touch or overlap only slightly, and that functional can close a real gap."]}, "run_times": {"this_property": ["HSE06 single point with band energies, 2 runs (12 atoms, 75 k-points, bands at 4 k-points, spin-polarised): 4.7 to 6.0 min each on 16 vCPUs (AMD EPYC).", "PBEsol+U single point, 2 runs (12 atoms, 16 k-points, spin-polarised): 8 to 9 s each on 4 vCPUs (AMD EPYC).", "PBEsol+U search for the lowest filling of the orbitals (12 atoms, 16 k-points, spin-polarised, light settings): 10 s on 4 vCPUs (AMD EPYC).", "Together these used 2.9 vCPU-hours."]}}